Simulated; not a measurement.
{"what": "The least recoil energy that knocks SiF off a surface, as in sputtering and in the ion step of plasma atomic layer etching", "surface": "Si(111), with one H on each top Si atom, then modified (added HF: 1 in the cell, or 0.9 per nm²)", "kick": "It's given to the group SiF, led by its Si, along the outward normal. All its atoms get the same velocity, whereas a real collision usually hits one. Of a recoil of the Si alone, only 60% would be the motion of the group as a whole, so its threshold could be quite different.", "series": "Other records change the material, its ending, the modifier, its coverage, the kicked atoms or the angle.", "method": "Born–Oppenheimer molecular dynamics in plane-wave PAW DFT, with r²SCAN in VASP, a cutoff of 400 eV and no dipole correction. It has a shifted 2×2 mesh, Gaussian smearing of 0.08 eV, whose free energy it follows, and the PAW files F, H and Si.", "search": "The kicked atoms are given one common velocity, and the rest start still, at 0 K. Velocity Verlet moves them on VASP's forces, with no thermostat and a time step that keeps each move under about 0.1 Å. As bonds stretch, the electrons are solved again from spin-polarised starts, and a lower state is taken. A trial near the threshold then goes back to about where that state became the lower. The energy that it still gains is added to the outward motion of the kicked atoms and their ligands. A trial ends once the leading atom has turned back, or has come clear, with whatever it carries, by 2.5 Å more than the covalent radii's sum and at least 4 Å, or by 0.8 Å less once it's over the whole slab and pulled by under 0.2 eV/Å. One that does neither in 1.6 ps or 700 steps, or that nears the slab's next image, counts as not leaving. One that is clear counts as leaving if it has energy to spare. That is its kinetic energy along the normal, less the binding that remains and the numerical drift of the total energy, of which a hot molecule, or one with atoms that weren't kicked, is charged only its rise's share. The binding comes from the slab and the fragment calculated apart, each neutral and as it stands. Kicks are tried until one that takes it off and one that doesn't lie within 6%. That assumes that a stronger kick never does less, which can fail where the atom runs into others or can take them with it. Where that seemed likely, a weaker kick was tried too.", "limits": "This is one site and one direction, and counts only the first flight. What leaves is taken to be neutral, and the electrons stay in their lowest state that was found. Their total spin is free to change, which a real flight may be too quick for, and would then cost more. There are no vibrations, which would spread the threshold, and no spin–orbit coupling, which would lower it for a heavy open-shell atom. It isn't the ion energy at which sputtering begins, since an ion passes on only part of its energy, and that has to be turned outwards.", "check_against_measurements": "Three thresholds in r²SCAN were checked against electron-beam damage. A threshold's largest part is the energy to free an atom, which was checked by 24 elements' cohesive energies, without zero-point or spin–orbit terms. In r²SCAN those are a mean of 0.36 eV (6%) off, and the differences between elements 0.51 eV (25%), of which 94% have the right sign. The three thresholds meet the marks that were set beforehand, but those differences miss theirs, of 20%, so a comparison between elemental solids is rough. Si's own cohesive energy is 4.67 eV, 0.2% over its sublimation enthalpy at 298 K (CODATA, 1989). Its bonds to other elements weren't checked.", "slab": "FH₁₉Si₅₄, over 115 Å². The slab was cut from the bulk crystal, with 3 bilayers and an H-capped back. The lowest bilayer and its H are held. The modified layer is the lowest, in r²SCAN+rVV10 in our DFT code, of those that learned potentials proposed after 3,942 trial structures. A plasma leaves a layer that is less ordered, and often thicker. Its lattice is r²SCAN+rVV10's, from our DFT code. Its free atoms were relaxed in r²SCAN in VASP, to a largest force of 0.04 eV/Å.", "threshold_in_r²SCAN": {"eV": 8.79, "between_eV": [8.554, 9.024], "found": "where the spare energy vanishes, by interpolation", "the_Si_leaves_just_above_it_as": "SiF", "ratio_to_the_frozen_removal_energy": 1.33}, "the_kicked_atoms": {"about": "In r²SCAN, before the kick. Bonds are judged by distance, up to 1.25 times the covalent radii's sum, but none is counted between a compound's cations, and only one for an H on a non-metal. Bader's charges scatter by about 0.1 e between like atoms, and divide a bond between the host's own atoms unreliably.", "kicked_mass_Da": 47.1, "depth_of_the_Si_under_the_highest_atom_Å": 1.63, "bonds_to_the_rest_Å": {"Si–Si": [2.38, 2.38, 2.38]}, "bonds_within_the_group_Å": {"Si–F": [1.63]}, "Bader_charges_e": {"the_kicked_Si": 0.75, "the_whole_group": -0.11, "mean_of_the_atoms_that_hold_it": {"Si": 0.7}}, "the_slab's_gap_on_these_k_points_eV": 1.51}, "frozen_removal_energy": {"about": "The energy to take the kicked atoms far away with every atom frozen, theirs and the slab's, as single points on the r²SCAN structure. The slab and the free atoms are each neutral, and each the lowest that a few starting spins led to. The other methods start from r²SCAN's electronic states, and only rVV10 has long-range dispersion. Nothing relaxes, so it's more than a desorption energy.", "eV": {"r²SCAN": 6.59, "r²SCAN+rVV10": 6.74, "PBEsol": 6.4, "RPBE": 5.67, "HSE06": 6.72}, "the_methods": "agree that it costs energy", "spread_eV": 1.08, "spread_%_of_r²SCAN's": 16.3, "moments_in_r²SCAN_μB": {"free SiF": 1, "the slab that is left": 0.0}, "note": "A level of the slab's is partly filled, by the smearing or at only some k-points, so its moment isn't an isolated vacancy's."}, "trials_in_r²SCAN": [{"kick_eV": 8.554, "outcome": "SiF comes clear, but would fall back", "after_fs": 183, "steps_calculated": 136, "highest_rise_of_the_group's_centre_Å": 3.31, "kinetic_energy_along_the_normal_eV": 0.0, "binding_that_remains_eV": 0.14, "spare_eV": -0.16, "gained_by_changes_of_spin_state_eV": 0.02, "drift_of_the_total_energy_%_of_the_kick": 0.9}, {"kick_eV": 9.024, "outcome": "SiF leaves", "after_fs": 126, "steps_calculated": 94, "highest_rise_of_the_group's_centre_Å": 3.56, "kinetic_energy_along_the_normal_eV": 0.4, "binding_that_remains_eV": 0.13, "spare_eV": 0.16, "gained_by_changes_of_spin_state_eV": 0.02, "drift_of_the_total_energy_%_of_the_kick": 1.2}, {"kick_eV": 9.52, "outcome": "SiF leaves", "after_fs": 115, "steps_calculated": 85, "highest_rise_of_the_group's_centre_Å": 3.77, "drift_of_the_total_energy_%_of_the_kick": 1.0}], "the_slowest_flight_that_left": {"about": "In r²SCAN, after the kick of 9.024 eV. The rise, the kinetic energy and the pull are along the normal, for the centre of mass of the kicked atoms with any ligands that hung on them, less any that have broken away. Their moment is that within the PAW spheres, which hold only part of it.", "columns": ["fs", "rise_Å", "kinetic_energy_eV", "the_cell's_potential_energy_eV", "pull_back_eV_per_Å", "moment_μB"], "rows": [[8.76, 0.53, 8.22, 0.78, 3.05, 0.0], [17.76, 1.02, 6.26, 2.42, 4.54, 0.0], [29.76, 1.56, 3.79, 4.69, 4.34, 0.0], [43.26, 2.01, 2.08, 6.03, 2.96, 0.0], [62.76, 2.51, 1.24, 7.1, 1.12, 0.22], [88.26, 3.02, 0.73, 7.7, 0.9, 0.21], [121.26, 3.5, 0.41, 7.81, 0.24, 0.31]], "hardest_pull_eV_per_Å": 4.69, "at_a_rise_of_Å": 1.16, "as_SiF_comes_clear": {"angle_from_the_normal_deg": 1, "kinetic_energy_of_its_sideways_motion_eV": 0.0, "kinetic_energy_of_its_rotation_and_vibration_eV": 0.01, "kinetic_energy_of_the_slab_eV": 0.84, "largest_move_of_an_atom_of_the_slab_Å": 0.57}}, "tests_of_the_method": {"The frozen removal energy in r²SCAN on a Γ-centred 3×3 mesh": {"eV": 6.59, "difference_eV": 0.01, "difference_%": 0.1}}, "structure": {"about": "In Å, with atoms counted from 0.", "cell": [[11.531, 0.0, 0.0], [-5.766, 9.986, 0.0], [0.0, 0.0, 24.8]], "symbols": ["Si", "Si", "Si", "Si", "Si", "Si", "Si", "Si", "Si", "Si", "Si", "Si", "Si", "Si", "Si", "Si", "Si", "Si", "H", "H", "H", "H", "H", "H", "H", "H", "H", "Si", "Si", "Si", "Si", "Si", "Si", "Si", "Si", "Si", "Si", "Si", "Si", "Si", "Si", "Si", "Si", "Si", "Si", "Si", "Si", "Si", "Si", "Si", "Si", "Si", "Si", "Si", "Si", "Si", "Si", "Si", "Si", "Si", "Si", "Si", "Si", "H", "H", "H", "H", "H", "H", "F", "H", "H", "H", "H"], "positions": [[1.922, 7.767, 3.496], [5.766, 1.11, 3.496], [3.844, 4.438, 3.496], [5.766, 7.767, 3.496], [9.609, 1.11, 3.496], [7.687, 4.438, 3.496], [-1.922, 7.767, 3.496], [1.922, 1.11, 3.496], [0.0, 4.438, 3.496], [0.0, 6.658, 4.28], [3.844, 0.0, 4.28], [1.922, 3.329, 4.28], [3.844, 6.658, 4.28], [7.687, 0.0, 4.28], [5.766, 3.329, 4.28], [-3.844, 6.658, 4.28], [0.0, 0.0, 4.28], [-1.922, 3.329, 4.28], [1.922, 7.767, 2.0], [5.766, 1.11, 2.0], [3.844, 4.438, 2.0], [5.766, 7.767, 2.0], [9.609, 1.11, 2.0], [7.687, 4.438, 2.0], [-1.922, 7.767, 2.0], [1.922, 1.11, 2.0], [0.0, 4.438, 2.0], [3.843, 6.657, 6.635], [7.685, 0.002, 6.635], [5.763, 3.329, 6.629], [-3.858, 6.667, 6.622], [-5.765, 9.988, 6.635], [-1.923, 3.314, 6.622], [0.013, 6.667, 6.622], [3.843, 0.003, 6.63], [1.922, 3.33, 6.63], [1.918, 5.545, 7.421], [-0.005, 8.877, 7.421], [3.843, 2.22, 7.422], [5.769, 5.546, 7.422], [3.843, 8.878, 7.419], [7.686, 2.225, 7.422], [-1.922, 5.549, 7.332], [-3.839, 8.876, 7.422], [0.001, 2.226, 7.421], [5.782, 5.554, 9.771], [3.843, 8.879, 9.77], [7.699, 2.234, 9.771], [-1.923, 5.55, 11.181], [-3.839, 8.862, 9.771], [-0.013, 2.234, 9.771], [1.904, 5.554, 9.771], [-0.006, 8.862, 9.771], [3.843, 2.221, 9.773], [3.843, 4.45, 10.515], [1.923, 7.77, 10.533], [5.773, 1.106, 10.516], [7.582, 4.38, 10.733], [5.763, 7.77, 10.533], [9.608, 1.11, 10.533], [0.104, 4.38, 10.732], [-1.923, 7.89, 10.733], [1.912, 1.106, 10.516], [1.92, 7.769, 12.027], [5.782, 1.101, 12.008], [5.765, 7.769, 12.027], [0.573, 4.109, 12.127], [-1.922, 8.431, 12.127], [1.903, 1.101, 12.008], [-1.924, 5.55, 12.814], [-1.923, 5.55, 8.836], [9.609, 1.113, 12.027], [7.113, 4.109, 12.127], [3.843, 4.461, 12.008]], "held_atoms": [0, 1, 2, 3, 4, 5, 6, 7, 8, 9, 10, 11, 12, 13, 14, 15, 16, 17, 18, 19, 20, 21, 22, 23, 24, 25, 26], "kicked_atoms": [48, 69], "direction_of_the_kick": [0, 0, 1], "moves_of_over_0.2_Å_by_the_end_of_the_trial_at_9.024_eV": {"Si 36": [-0.05, -0.03, 0.21], "Si 37": [-0.05, -0.03, 0.2], "Si 39": [0.05, -0.03, 0.21], "Si 41": [0.0, 0.06, 0.21], "Si 43": [0.05, -0.03, 0.21], "Si 44": [0.0, 0.05, 0.21], "Si 48": [-0.05, 0.01, 3.56], "Si 57": [-0.3, -0.18, 0.44], "Si 60": [0.27, -0.16, 0.47], "Si 61": [0.01, 0.34, 0.44], "H 66": [0.28, -0.16, 0.47], "H 67": [0.01, 0.31, 0.46], "F 69": [0.03, -0.02, 3.57], "H 72": [-0.27, -0.17, 0.46]}}, "run_times": ["r²SCAN relaxation in VASP (74 atoms): 497 s on 32 vCPUs (AMD EPYC).", "single point in VASP (r²SCAN), 9 runs (72 to 74 atoms): 52 to 1,026 s each on 32 vCPUs (AMD EPYC, Intel Xeon).", "single points of a free atom or molecule in VASP, in several spin states (r²SCAN), 6 runs (2 atoms): 49 to 62 s each on 16 vCPUs (AMD EPYC, Intel Xeon).", "a leg of a r²SCAN trajectory in VASP, 10 runs (74 atoms): 896 to 4,903 s each on 32 vCPUs (AMD EPYC, Intel Xeon).", "single points in VASP (r²SCAN, r²SCAN+rVV10, PBEsol, RPBE), 2 runs (72 to 74 atoms): 109 to 139 s each on 32 vCPUs (AMD EPYC).", "single points of a free atom or molecule in VASP, in several spin states (r²SCAN, r²SCAN+rVV10, PBEsol, RPBE) (2 atoms): 50 s on 16 vCPUs (AMD EPYC).", "r²SCAN single point in VASP, with Bader's charges by critic2 (74 atoms): 106 s on 32 vCPUs (Intel Xeon).", "single points in VASP (r²SCAN, HSE06), 2 runs (72 to 74 atoms): 662 to 730 s each on 32 vCPUs (AMD EPYC).", "single points of a free atom or molecule in VASP, in several spin states (r²SCAN, HSE06) (2 atoms): 75 s on 16 vCPUs (AMD EPYC)."]}